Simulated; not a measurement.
{"formula": "Bi2Se2S", "space_group": "Pnma", "property": "point defect", "of": {"defect": "N on Se's site", "site": ["Se", "4c", 0.2217, 0.25, 0.2994]}, "method": {"name": "HSE06 supercell at one k-point, with the atoms held where r²SCAN+rVV10 left them after a search in PBEsol, and corrected for its size", "program": "VASP 6.6.1, with our DFT code for the band gap and the permittivities, and pydefect 0.10.1 for the correction"}, "notes": ["Only the nearest neighbours are listed, so longer bonds may be left out.", "The remaining notes are on the crystal's structure and ground state.", "Without spin–orbit coupling, the gap in r²SCAN+rVV10 of a compound of Pb, Bi or Po can be far wider than the real one, as it is in PbTe and Bi₂Te₃.", "With spin–orbit coupling a gap in r²SCAN+rVV10 is usually too narrow, so it needn't be nearer the real one than the gap without."], "caution": "Some of these results are doubtful; see the notes after them.", "structure": {"cell": {"a": 11.651, "b": 4.084, "c": 11.366}, "sites": [["Bi", "4c", 0.0131, 0.25, 0.1656], ["Bi", "4c", 0.3387, 0.25, 0.9627], ["Se", "4c", 0.0526, 0.25, 0.6337], ["Se", "4c", 0.2217, 0.25, 0.2994], ["S", "4c", 0.3815, 0.25, 0.5546]], "relaxed_in": "r²SCAN+rVV10", "starting_structure": "a calculated one from the Materials Project"}, "values": {"host_band_gap_eV": 1.54, "stable_charges": [1, -1], "transition_levels": [{"charges": "+1/-1", "above_valence_band_eV": 0.35, "below_conduction_band_eV": 1.18}]}, "ground_state": {"method": "r²SCAN+rVV10", "program": "our DFT code", "energy_above_hull_meV_per_atom": 9, "magnetic_order": "none"}, "notes_on_the_results": {"notes": ["Charges from +1 to −1 were calculated, in a supercell of 60 atoms whose images lie 11.4 Å apart. There, at one mean-value k-point, away from Γ, VASP relaxed ten defect structures with PBEsol, and then, with r²SCAN+rVV10, the best at each charge that the defect held. A relaxation stops, often at its first step in the second functional, once it is predicted to gain under 4 meV more in the first or 8 meV in the second, and that gain is counted. One that runs out of steps may have up to 50 meV left. The size correction (after Kumagai and Oba) uses a static permittivity of 21 to 110 by axis. Of two sites it is on the one that is lowest at a charge of −1, by 0.29 eV in PBEsol. Its other charges were started only there, and on another site its levels may differ.", "VASP then ran HSE06 on three of the defect's structures and on the perfect cell, with the atoms held. Those are the states that were stable in r²SCAN or might become so, and the hybrid hasn't tested any other charge. The valence-band top is the perfect cell's highest level, moved by r²SCAN's step from its k-point to the true top, and the gap of 1.5 eV is HSE06's by our DFT code. These values leave out spin–orbit coupling, which narrows the ground state's gap by 0.47 eV.", "As the Fermi level rises through the gap, the defect's charge goes from +1 to −1. (+1/−1) lies 0.35 eV above the valence-band top and 1.18 eV below the conduction-band bottom. It takes more than one electron at once (negative U), and there the charge 0 lies 0.13 eV higher.", "Counting from the valence-band top, the study from r²SCAN+rVV10's energies, in the same gap, has (+1/−1) at 0.23 eV.", "At a charge of −1, it has 3 Bi at 2.23 Å and 1 S at 3.41 Å, where Se had 4 Bi at 2.85 to 3.42 Å and 1 S at 3.45 Å (of which 1 Bi is now 3.93 Å away), and lies 0.6 Å off the site. At a charge of +1, it has 3 Bi at 2.22 to 2.25 Å, where Se had 4 Bi at 2.85 to 3.42 Å and 1 S at 3.45 Å (of which 1 Bi is now 3.79 Å away and 1 S is now 3.70 Å away), and lies 0.5 Å off the site, and 2 S atoms have moved 0.7 to 0.8 Å off their sites, and two S have formed a bond of 2.10 Å.", "The remaining notes are on the crystal's structure and ground state.", "The crystal lies 9 meV per atom above another structure of this formula, one built by analogy with a form of Bi₂Te₂S, in space group R-3m.", "The ground state's band edges weren't searched for again with spin–orbit coupling, so its gap with that may be too wide."], "on_the_method": {"known_error": "Only two deep acceptors' levels were checked, which were 0.06 and 0.13 eV deeper than measured."}}, "run_times": {"this_property": ["Our DFT code, r²SCAN single point, 2 runs (20 atoms): 18 s (20 k-points) and 24 s (84 k-points) on 4 vCPUs.", "Our DFT code, r²SCAN single point with band energies, 3 runs (20 atoms, 20 k-points): from 26 s (bands at 24 k-points) to 33 s (bands at 18 k-points) on 4 vCPUs (Intel Xeon), summing to 91 s.", "Our DFT code, HSE06 single point with band energies (20 atoms, 32 k-points, bands at 4 k-points): 3.4 min on 32 vCPUs (AMD EPYC).", "Our DFT code, r²SCAN single point with band energies (20 atoms, 63 k-points, bands at 4 k-points): 36 s on 4 vCPUs (AMD EPYC).", "Our DFT code, r²SCAN DFPT Γ-point phonons, permittivity and Born charges with their ground state (20 atoms, 40 k-points, further k-points of its own for the field's response): 3.8 min on 16 vCPUs (AMD EPYC).", "pydefect, finite-size charge corrections, 14 runs: 2 to 6 s each on 4 vCPUs, summing to 50 s.", "Its runs, timed or not, include those on the perfect crystal, and the semilocal search for the defect's structures."]}}